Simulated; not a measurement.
{"material": "amorphous SiO₂/largely crystalline HfO₂ with an oxide layer of 75% Sr and 25% In", "family": "dipole layers between amorphous silica and largely crystalline hafnia", "design": {"dopant": "Sr", "codopant": "In", "share": 25}, "added_cations_1e14_per_cm2": {"In": 1.81, "Sr": 5.44}, "method": "Learned potentials made this structure. NEP89 quenched the two films, and PET-MAD relaxed them, and then, with every mass set to 25 u, melted the middle of the stack at 5000 K, held it at 3200 K for 4.5 ps, cooled it to 1400 K in 9 ps and then to 100 K, and relaxed it. r²SCAN at 500 eV (PAW, Γ point, dipole correction) then relaxed it for up to 12 steps, towards 0.12 eV/Å. Atoms tagged 0 stayed where the potentials put them, and those tagged 2 moved as one body. The undoped stacks' and crystalline oxides' values were calculated beforehand in the DFT code, with the same PAW files. A threshold shift is the vacuum step of a blank, which is the same stack with a layer of HfO₂, less this stack's.", "check_against_measurements": "This method missed its check: for six elements, differences between mean shifts were 0.32 V off, where 0.25 was allowed and predicting no change gives 0.44. That supports a large change's direction, and not its size. The other quantities are unchecked. No measured shift was compared for In. Measured with Sr alone, in other stacks: the most negative of five caps of unknown dose (Kirsch et al., Applied Physics Letters, 2008), whose shifts were 0.25 to 0.6 V in size (Sivasubramani et al., VLSI Symposium 2007).", "limits": "There is no silicon channel, gate metal or fixed charge, and the layer was put at the interface by hand. The potentials have no explicit long-range electrostatics. PET-MAD's energies favour large dipoles more than r²SCAN's do, so it probably exaggerates differences between layers. The slab's free faces can set its gap. The melt's height is fixed by an assumed volume for each oxide, which the added thickness mostly repeats.", "note": "This is one small glass. Its step scatters from glass to glass by 0.6 to 1.2 V, depending on the layer, so only the mean of many is a prediction. A state's shares are as the DFT code divides it among the atoms, and another division would give other shares.", "zero_of_the_shifts": "The blank only adds HfO₂ to HfO₂, which should shift nothing, yet its vacuum step lies 0.26 ± 0.05 V from that of the stack with no layer, for an unknown cause. So the zero of these shifts is unsure by about that much, and those from the blank were mostly more negative than the measured ones.", "threshold_shift_of_all_cells_V": {"mean": -1.067, "standard_error": 0.08, "cells": 127, "mean_from_the_stack_with_no_layer": -0.805}, "r2SCAN": {"vacuum_step_hafnia_less_silica_eV": -0.925, "slab_gap_eV": 3.972, "highest_filled_state_shares": {"Si": 0.0, "O": 0.94, "Hf": 0.04, "Sr": 0.01, "In": 0.0}, "lowest_empty_state_shares": {"Si": 0.07, "O": 0.59, "Hf": 0.11, "Sr": 0.09, "In": 0.14}, "threshold_shift_V": -0.615, "largest_force_left_eV_per_angstrom": 0.163, "dopants": {"In": {"effective_coordination_number": 4.79, "oxygen_bond_angstrom": 2.11, "share_of_its_oxygens_on_Si": 0.56, "share_of_its_oxygens_on_Hf": 0.44}, "Sr": {"effective_coordination_number": 5.37, "oxygen_bond_angstrom": 2.508, "share_of_its_oxygens_on_Si": 0.56, "share_of_its_oxygens_on_Hf": 0.44}}, "Si_O_Si_bridges": 41, "oxygens_on_one_Si": 14, "O_O_bonds": 0}, "structure_from_the_learned_potentials": {"cell_angstrom": [10.5, 10.5, 30.0], "elements": "Si O Si O O O O Si Si Si O Si Si O O O O O Si O O O Si Si O O Si O O Si Si O Si O O O O O Si O O Si O O O O O Si Si O O O O Si Si O O O O O O Si Si O O O O Si O Si O O O Hf Hf O Hf Hf O Hf Hf O O O O O O O O O Hf Hf Hf O O O O O O O Hf Hf Hf Hf O O O O Hf O O O Hf O O Hf O O O O O Hf O O O O O Hf O O O O Hf O Hf Hf Hf Hf O O O O O Hf Sr Sr In O O O O In Sr O O Sr Sr O Sr O O", "tags": "11111001000011011001110101010110000100111000010100101100000111001011101122211121121121111122211112121112121211111212221211212212111211111211122111111111111111111", "positions_angstrom": [[6.7, 7.026, 10.097], [0.167, 0.367, 12.687], [0.516, 3.653, 10.718], [7.072, 0.685, 9.925], [4.824, 1.813, 10.166], [4.228, 0.771, 6.35], [3.615, 0.023, 8.705], [9.935, 6.428, 10.397], [8.544, 1.323, 6.466], [1.654, 8.799, 6.97], [7.317, 7.693, 6.447], [6.32, 3.353, 6.502], [1.532, 4.14, 13.478], [8.54, 7.148, 10.604], [10.498, 6.438, 8.891], [5.686, 3.857, 12.755], [10.014, 4.885, 10.899], [3.289, 8.769, 6.801], [4.272, 9.977, 7.32], [6.686, 8.636, 10.569], [1.878, 0.399, 14.707], [0.291, 5.347, 16.417], [1.027, 1.058, 6.181], [6.178, 2.236, 9.556], [3.034, 5.487, 8.367], [6.901, 3.455, 10.37], [7.544, 6.204, 7.09], [0.4, 7.252, 11.478], [8.376, 9.32, 8.33], [1.926, 2.916, 18.263], [5.948, 4.446, 11.299], [3.107, 3.1, 7.476], [0.102, 6.146, 7.312], [7.594, 2.522, 5.918], [7.888, 10.376, 6.05], [7.231, 10.357, 12.513], [9.104, 5.886, 6.783], [1.35, 9.315, 8.512], [0.189, 0.845, 11.164], [9.629, 10.357, 10.379], [2.752, 6.472, 10.827], [2.081, 4.222, 8.011], [1.308, 1.248, 7.787], [0.946, 4.78, 7.004], [2.177, 1.953, 5.403], [10.122, 2.31, 10.851], [8.712, 1.345, 8.11], [6.219, 9.993, 11.334], [7.343, 9.203, 7.05], [6.665, 4.953, 6.51], [0.079, 3.911, 14.072], [1.139, 9.95, 5.923], [3.904, 8.647, 15.465], [3.865, 5.912, 9.758], [8.544, 0.18, 9.234], [5.803, 9.532, 7.442], [6.145, 2.661, 7.981], [0.892, 7.412, 6.662], [7.179, 6.339, 8.669], [2.729, 3.412, 14.24], [1.342, 3.671, 9.347], [0.279, 0.267, 14.419], [2.012, 0.276, 8.898], [4.918, 3.121, 5.665], [4.5, 4.584, 10.476], [10.025, 1.533, 5.821], [1.648, 0.683, 10.437], [1.906, 6.946, 12.097], [6.556, 5.952, 11.357], [3.613, 2.255, 6.176], [5.025, 7.004, 9.59], [10.154, 9.279, 14.679], [2.006, 9.675, 22.748], [9.012, 8.004, 23.878], [0.273, 5.567, 22.27], [0.296, 6.361, 20.359], [8.995, 2.668, 21.637], [5.482, 2.471, 17.712], [9.022, 4.578, 22.775], [3.786, 5.636, 18.182], [5.539, 7.94, 20.146], [7.263, 6.759, 24.006], [7.355, 8.955, 20.478], [7.196, 1.125, 21.45], [5.51, 1.612, 23.452], [3.78, 6.343, 20.31], [0.278, 8.985, 20.559], [9.839, 1.412, 15.076], [2.005, 1.883, 19.555], [3.775, 8.951, 20.539], [3.753, 0.276, 23.285], [7.254, 0.276, 23.297], [5.51, 8.012, 23.872], [5.588, 9.77, 19.033], [3.766, 3.655, 21.245], [9.124, 9.799, 18.78], [2.006, 9.847, 18.982], [3.765, 9.198, 24.588], [9.182, 7.029, 18.419], [9.013, 1.608, 23.468], [0.264, 0.315, 19.586], [9.884, 3.426, 15.882], [3.79, 0.272, 19.522], [3.773, 5.57, 22.268], [5.297, 1.836, 19.718], [2.012, 1.612, 23.45], [7.188, 6.354, 20.176], [2.001, 7.105, 22.071], [7.474, 5.518, 18.24], [3.642, 1.087, 21.453], [9.121, 1.633, 19.843], [1.613, 3.554, 11.92], [2.025, 2.691, 21.7], [5.523, 4.584, 22.765], [7.267, 3.671, 21.195], [0.252, 0.274, 23.295], [5.503, 7.104, 22.066], [3.762, 6.757, 24.009], [5.336, 2.705, 15.787], [0.258, 9.194, 24.597], [3.32, 2.919, 17.449], [7.454, 0.418, 19.465], [7.252, 9.197, 24.597], [2.002, 6.988, 18.283], [2.022, 4.582, 22.767], [0.263, 6.753, 24.015], [4.219, 0.532, 17.392], [7.278, 5.568, 22.268], [0.259, 3.628, 21.245], [3.782, 5.717, 16.306], [7.127, 1.398, 17.775], [5.512, 9.677, 22.736], [5.09, 9.167, 16.933], [8.011, 3.581, 15.683], [0.21, 5.554, 18.37], [9.066, 7.961, 20.181], [5.514, 2.674, 21.645], [2.009, 8.007, 23.877], [1.803, 5.765, 13.261], [9.089, 4.38, 18.352], [0.44, 1.058, 21.467], [9.016, 7.101, 22.07], [9.006, 9.671, 22.751], [2.047, 7.91, 20.098], [8.701, 8.443, 16.506], [9.035, 8.77, 12.426], [3.36, 1.821, 15.511], [0.65, 2.496, 17.392], [2.348, 8.205, 12.964], [4.548, 0.875, 14.1], [6.709, 9.579, 16.056], [3.694, 9.616, 13.607], [7.078, 1.276, 14.758], [5.062, 7.371, 18.227], [5.652, 4.472, 18.245], [5.917, 4.903, 15.023], [2.019, 7.072, 15.496], [7.278, 6.419, 16.574], [3.851, 2.23, 12.161], [1.937, 4.45, 18.829], [4.676, 9.976, 11.715]]}, "structure_after_r2SCAN": {"cell_angstrom": [10.5, 10.5, 30.0], "elements": "Si O Si O O O O Si Si Si O Si Si O O O O O Si O O O Si Si O O Si O O Si Si O Si O O O O O Si O O Si O O O O O Si Si O O O O Si Si O O O O O O Si Si O O O O Si O Si O O O Hf Hf O Hf Hf O Hf Hf O O O O O O O O O Hf Hf Hf O O O O O O O Hf Hf Hf Hf O O O O Hf O O O Hf O O Hf O O O O O Hf O O O O O Hf O O O O Hf O Hf Hf Hf Hf O O O O O Hf Sr Sr In O O O O In Sr O O Sr Sr O Sr O O", "tags": "11111001000011011001110101010110000100111000010100101100000111001011101122211121121121111122211112121112121211111212221211212212111211111211122111111111111111111", "positions_angstrom": [[6.689, 7.045, 10.077], [0.105, 0.585, 12.674], [0.392, 3.681, 10.643], [7.06, 0.689, 9.876], [4.87, 1.807, 10.211], [4.228, 0.771, 6.35], [3.615, 0.023, 8.705], [9.856, 6.445, 10.357], [8.544, 1.323, 6.466], [1.654, 8.799, 6.97], [7.317, 7.693, 6.447], [6.32, 3.353, 6.502], [1.298, 4.201, 13.465], [8.475, 7.171, 10.584], [10.498, 6.438, 8.891], [5.7, 3.82, 12.682], [9.87, 4.892, 10.822], [3.289, 8.769, 6.801], [4.272, 9.977, 7.32], [6.69, 8.672, 10.434], [1.645, 0.58, 14.844], [0.293, 5.44, 16.106], [1.027, 1.058, 6.181], [6.196, 2.246, 9.549], [3.034, 5.487, 8.367], [6.932, 3.48, 10.322], [7.544, 6.204, 7.09], [0.326, 7.277, 11.398], [8.376, 9.32, 8.33], [1.997, 3.075, 18.016], [5.969, 4.453, 11.251], [3.107, 3.1, 7.476], [0.102, 6.146, 7.312], [7.594, 2.522, 5.918], [7.888, 10.376, 6.05], [7.134, 10.393, 12.386], [9.104, 5.886, 6.783], [1.35, 9.315, 8.512], [0.152, 0.91, 11.125], [9.625, 10.354, 10.379], [2.715, 6.421, 10.813], [2.081, 4.222, 8.011], [1.308, 1.248, 7.787], [0.946, 4.78, 7.004], [2.177, 1.953, 5.403], [10.024, 2.318, 10.682], [8.712, 1.345, 8.11], [6.167, 10.021, 11.168], [7.343, 9.203, 7.05], [6.665, 4.953, 6.51], [-0.173, 3.944, 14.019], [1.139, 9.95, 5.923], [3.848, 8.706, 15.159], [3.85, 5.916, 9.747], [8.544, 0.18, 9.234], [5.803, 9.532, 7.442], [6.145, 2.661, 7.981], [0.892, 7.412, 6.662], [7.179, 6.339, 8.669], [2.541, 3.508, 14.183], [1.333, 3.692, 9.347], [0.108, 0.465, 14.406], [2.012, 0.276, 8.898], [4.918, 3.121, 5.665], [4.506, 4.579, 10.445], [10.025, 1.533, 5.821], [1.626, 0.721, 10.426], [1.814, 6.957, 12.02], [6.518, 5.976, 11.35], [3.613, 2.255, 6.176], [5.006, 7.007, 9.585], [10.041, 9.435, 14.534], [2.014, 9.758, 22.381], [9.02, 8.087, 23.511], [0.28, 5.65, 21.903], [0.274, 6.487, 20.021], [9.008, 2.75, 21.276], [5.611, 2.654, 17.361], [9.029, 4.661, 22.409], [3.81, 5.653, 17.874], [5.549, 7.985, 19.754], [7.27, 6.842, 23.639], [7.334, 9.042, 20.126], [7.202, 1.216, 21.099], [5.518, 1.695, 23.086], [3.799, 6.428, 19.942], [0.247, 9.074, 20.206], [9.561, 1.547, 15.043], [2.002, 1.994, 19.249], [3.802, 9.052, 20.184], [3.761, 0.359, 22.918], [7.262, 0.359, 22.93], [5.517, 8.095, 23.505], [5.591, 9.852, 18.657], [3.778, 3.741, 20.883], [9.095, 9.875, 18.445], [2.01, 9.968, 18.674], [3.772, 9.281, 24.221], [9.194, 7.103, 18.01], [9.02, 1.691, 23.102], [0.243, 0.389, 19.251], [9.742, 3.571, 15.935], [3.815, 0.377, 19.178], [3.78, 5.654, 21.902], [5.374, 1.92, 19.335], [2.019, 1.695, 23.084], [7.246, 6.42, 19.749], [2.009, 7.188, 21.705], [7.603, 5.518, 17.657], [3.684, 1.188, 21.088], [9.109, 1.725, 19.47], [1.398, 3.59, 11.911], [2.032, 2.786, 21.352], [5.53, 4.668, 22.398], [7.277, 3.752, 20.843], [0.259, 0.357, 22.928], [5.511, 7.187, 21.699], [3.77, 6.84, 23.642], [5.24, 2.797, 15.464], [0.266, 9.277, 24.23], [3.464, 3.166, 17.346], [7.422, 0.508, 19.122], [7.26, 9.28, 24.23], [1.98, 7.143, 17.959], [2.029, 4.665, 22.4], [0.27, 6.836, 23.648], [4.163, 0.648, 17.046], [7.285, 5.651, 21.901], [0.266, 3.72, 20.899], [3.667, 5.819, 16.009], [7.14, 1.405, 17.376], [5.519, 9.76, 22.369], [5.034, 9.257, 16.604], [7.77, 3.974, 16.088], [0.293, 5.751, 18.061], [9.022, 8.009, 19.803], [5.526, 2.759, 21.294], [2.016, 8.09, 23.51], [1.61, 5.815, 13.196], [9.324, 4.416, 18.049], [0.42, 1.161, 21.108], [9.023, 7.184, 21.703], [9.014, 9.754, 22.384], [2.05, 8.056, 19.767], [8.586, 8.696, 16.267], [8.975, 8.831, 12.383], [3.245, 1.874, 15.357], [0.809, 2.651, 17.026], [2.261, 8.248, 12.83], [4.304, 0.98, 13.791], [6.567, 9.687, 15.602], [3.709, 9.624, 13.316], [6.888, 1.342, 14.396], [4.988, 7.49, 17.852], [5.705, 4.656, 17.889], [5.706, 5.102, 14.807], [1.9, 7.272, 15.317], [7.221, 6.668, 16.181], [3.661, 2.474, 12.026], [1.934, 4.595, 18.594], [4.621, 9.868, 11.473]]}, "run_times": ["melt and quench of 2 cells with the learned potential PET-MAD, 64 runs (161 atoms): 3,834 to 8,552 s each on 4 vCPUs (AMD EPYC).", "r²SCAN relaxation, 128 runs (161 atoms): 103 to 1,333 s each on 16 vCPUs (AMD EPYC, Intel Xeon).", "HSE06 single point, 4 runs (161 atoms): 414 to 574 s each on 16 vCPUs (AMD EPYC)."]}